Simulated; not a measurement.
{"step": "Ru(cyclo[CCHCHCHCH])* → Ru* + cyclo[CCHCHCHCH]*", "face": "Ru(10-15)", "about": "Part of a network of reactions for the thermal atomic layer deposition of Ru on itself. The slab was cut from the crystal at rev-vdW-DF2's lattice (a = 2.711, c = 4.276 Å), and is 7.2 Å thick, with its lowest 50% of atoms held. It has narrow (0001) terraces, between steps of both close-packed sorts. In rev-vdW-DF2's tests of this slab with Cl, CO and an adatom, a finer k-mesh than the energies' moved an energy of adsorption by up to 0.01 eV (0.6%), a wider cell (where the site was the same) by 0.01 eV (0.6%), and more held layers by 0.13 eV (7.0%), where the percentages are of those energies' mean size.", "method": "Plane-wave PAW DFT in our DFT code. rev-vdW-DF2 made the structures and vibrations, from starts that learned potentials proposed, and r²SCAN+rVV10, optB88-vdW and RPBE are single points on those structures. optB88-vdW is close kin to rev-vdW-DF2, so their agreement shows little, and RPBE has no dispersion, so it binds large fragments too weakly. A star marks what is adsorbed. Each fragment is alone in its cell on a clean face, where a film that grows is crowded and rough. Energies are electronic, with no zero-point energy unless they say so. The slab is Ru80, with its lowest 40 atoms held, in a cell of 1.35 nm² by 25 Å, with a dipole correction. Its k-mesh is 2×2 shifted for structures and 3×3 for energies, which are extrapolated from a Gaussian smearing of 0.2 eV. Each energy had a search for lower electronic states. rev-vdW-DF2's also tested for a magnet, and the other methods have spin only where it found one. Wavenumbers are with the slab held still, so by the reduced mass the stretch of a bond to one of its atoms is too low, by up to about half where that atom is much the lighter. Reactants and products are each at their lowest found, and apart, from runs that aren't among those timed here. Atoms count as bonded within 1.22 times the sum of their covalent radii plus 0.1 Å, and hollows of different stacking aren't told apart.", "search": "The learned potential PET-MAD began 32 scans, and refined the lowest, which it also tried at 24 other places. Another learned potential climbed from 32 copies of the lowest tops. DFT tried 4 of the lowest paths, and a lower one may exist. Moves between sites and conformers are taken to be faster than the step. One calculator jumped between all these structures, which is the likely cause of any warning on its trajectory's energy.", "known_errors": ["Against 15 barriers of small molecules on Ru, Rh, Ir and NiAl, derived from measurements (three are those of functionals that match molecular beams, one of them RPBE), the mean absolute error was 0.41 eV (46% of the mean size) in rev-vdW-DF2, 0.50 (55%) in r²SCAN+rVV10, 0.35 (39%) in optB88-vdW and 0.16 (18%) in RPBE. On average rev-vdW-DF2 put the 7 from the gas 0.56 eV (77%) too low, the 5 splittings on the surface 0.29 eV (31%) too low and the 3 recombinations 0.28 eV (22%) too high. In rev-vdW-DF2, 29 differences between them of over 0.2 eV (0.87 on average) were 58% off, and 86% had the right sign. So rev-vdW-DF2 missed our pass mark (0.2 eV and 25%, with differences under 50% off and 85% right in sign). RPBE met it. Trends between faces are barely tested. No measured case had a halogen, a precursor or a large ligand, or was on Mo or a silicide.", "In all 26 whole reactions that were checked against tabulated enthalpies (of metal halides, carbonyls and RuO₄), all four methods put the way from the gaseous precursor to the film too far uphill, by a mean 1.6 to 1.9 eV a molecule (47% to 57% of the mean size). Their spread doesn't show this error, and how it's shared among the steps is unknown.", "A random 162 steps were searched again on PET-MAD alone, about three times as hard and from another seed. In rev-vdW-DF2 its top was over 0.1 eV lower (about 14% of a typical barrier) in 24, and that much higher in 11. Only 10 of the lower ones were converged saddles that lead to the products, and those were at most 0.5 eV lower.", "As a test of the program alone, VASP made r²SCAN+rVV10 single points on the same structures for 1099 steps of smaller fragments without spin. Its barriers differed from our DFT code's by a mean 0.004 eV (0.6% of their mean size), and by at most 0.03."], "outcome": "The top is a saddle that was converged on DFT's forces, with a negative curvature along its mode. DFT relaxations from its two sides gave the structures before and after it. Those could stop at 0.05 eV/Å, so either may be a shelf and no true minimum.", "top_above_the_reactants_eV": {"rev-vdW-DF2": 0.9, "r²SCAN+rVV10": 0.94, "optB88-vdW": 0.87, "RPBE": 0.76, "range": "0.18 eV, 21% of their mean size (0.07 eV without RPBE)"}, "reaction_energy_eV": {"rev-vdW-DF2": -0.08, "r²SCAN+rVV10": -0.14, "optB88-vdW": -0.01, "RPBE": 0.13, "range": "0.27 eV, of values near zero (0.13 eV without RPBE)", "signs": "differ, but only by RPBE's"}, "rates": {"about": "By transition-state theory, at kT/h over the highest in free energy of the top and the two sides, with no tunnelling, diffusion or count of equivalent paths. Where two fragments meet, a constant is per site, and is to be multiplied by both coverages. The adsorbate's atoms vibrate harmonically on a rigid slab, with imaginary modes and those under 50 cm⁻¹ raised to that, which understates the entropy of what is loosely bound.", "°C": [200, 300, 400], "forward": {"rev-vdW-DF2_zero_point_change_to_the_top_eV": 0.0, "rev-vdW-DF2_prefactor_over_the_top_at_300_°C_per_s": "6.2e+12", "log10_rate_constant_per_s": {"rev-vdW-DF2": [3.1, 4.8, 6.0], "r²SCAN+rVV10": [2.7, 4.5, 5.7], "optB88-vdW": [3.5, 5.1, 6.3], "RPBE": [4.6, 6.0, 7.1], "range": [1.9, 1.5, 1.4], "range_without_RPBE": [0.8, 0.6, 0.6]}}, "backward": {"rev-vdW-DF2_zero_point_change_to_the_top_eV": 0.03, "rev-vdW-DF2_prefactor_over_the_top_at_300_°C_per_s": "6.9e+12", "log10_rate_constant_per_s": {"rev-vdW-DF2": [2.0, 3.9, 5.3], "r²SCAN+rVV10": [0.9, 3.0, 4.5], "optB88-vdW": [3.2, 4.9, 6.0], "RPBE": [5.8, 7.0, 7.9], "range": [4.9, 4.0, 3.4], "range_without_RPBE": [2.3, 1.9, 1.5]}}}, "in_rev-vdW-DF2": {"apart": {"Ru(cyclo[CCHCHCHCH])*": "Ru to 5 Ru; C to 1 Ru (×5)", "Ru*": "Ru to 5 Ru", "cyclo[CCHCHCHCH]*": "C to 3 Ru; C to 2 Ru (×2); C to 1 Ru (×2)"}, "along_the_path": {"before": {"eV_against_the_top_on_the_structures_mesh": -0.35, "parting_Ru1–C2_Å": 2.09, "bonded": "Ru to 5 Ru; C to 1 Ru (×5)"}, "top": {"eV_against_the_top_on_the_structures_mesh": 0.0, "parting_Ru1–C2_Å": 2.51, "bonded": "Ru to 5 Ru; C to 2 Ru; C to 1 Ru (×4)"}, "after": {"eV_against_the_top_on_the_structures_mesh": -0.38, "parting_Ru1–C2_Å": 3.44, "bonded": "Ru to 5 Ru; C to 2 Ru; C to 1 Ru (×4)"}}, "at_the_top": {"bonds_to_the_slab_Å": {"Ru1–Ru(s)": [2.45, 2.52, 2.61, 2.67, 2.73], "C2–Ru(s)": [2.14, 2.4], "C3–Ru(s)": [2.27], "C5–Ru(s)": [2.24], "C7–Ru(s)": [2.26], "C9–Ru(s)": [2.35]}, "own_bonds_Å": {"Ru1–C2": 2.51, "C2–C3": 1.46, "C3–C5": 1.44, "C5–C7": 1.43, "C2–C9": 1.46, "C7–C9": 1.43}, "bader_charge_e": -0.42, "bader_charges_e": {"Ru1": 0.07, "C2": -0.32, "C3": -0.12, "C5": -0.12, "C7": -0.1, "C9": -0.12}, "work_function_eV": {"clean": 4.87, "with_it": 4.45}, "d_band_centre_of_the_bonded_atoms_when_clean_eV": -1.43, "largest_move_of_a_slab_atom_Å": 0.2, "wavenumbers_cm-1": "117i 91 97 106 173 192 268 301 311 540 547 770 783 784 791 832 863 956 993 1034 1056 1119 1239 1285 1340 1370 3047 3106 3109 3139", "structure_Å": "Ru1 0.00 0.00 0.64; C2 0.91 2.21 1.43; C3 -0.04 3.32 1.39; H4 -1.09 3.24 1.10; C5 0.55 4.51 1.94; H6 0.04 5.44 2.13; C7 1.91 4.19 2.29; H8 2.63 4.86 2.75; C9 2.11 2.80 2.01; H10 3.03 2.26 2.26; Ru(s) -0.29 1.14 -1.51; Ru(s) -0.01 -1.62 -1.47; Ru(s) -2.34 -0.47 -0.68; Ru(s) 2.01 1.29 -0.15; Ru(s) 2.12 -1.31 -0.11; Ru(s) 1.65 4.01 0.05"}}, "doubts": ["Some of these results are doubtful; see the notes after them."], "notes_on_the_results": {"doubts": ["Ru(cyclo[CCHCHCHCH])* has a ring that lies on the slab, and holds its Ru by only one carbon, so it's well on the way to splitting."]}, "run_times": ["a search for a fragment's poses with the learned potential PET-MAD (90 atoms): 710 s on 16 vCPUs (AMD EPYC).", "a search for a step's saddles with the learned potential PET-MAD (90 atoms): 1,900 s on 16 vCPUs (AMD EPYC).", "rev-vdW-DF2 search for a saddle and its ends in our DFT code, with the learned potential PET-MAD choosing the steps, 2 runs (90 atoms): 1,139 to 9,002 s each on 16 vCPUs (AMD EPYC, Intel Xeon).", "rev-vdW-DF2 relaxation of a slab in our DFT code (80 atoms): 45 s on 16 vCPUs (AMD EPYC).", "rev-vdW-DF2 single point on a slab in our DFT code, with a search for lower electronic states, 3 runs (80 to 90 atoms): 31 to 526 s each on 16 vCPUs (AMD EPYC).", "r²SCAN+rVV10 single point on a slab in our DFT code, with a search for lower electronic states, 2 runs (80 to 90 atoms): 170 to 175 s each on 16 vCPUs (AMD EPYC).", "optB88-vdW single point on a slab in our DFT code, with a search for lower electronic states, 2 runs (80 to 90 atoms): 45 to 169 s each on 16 vCPUs (AMD EPYC, Intel Xeon).", "RPBE single point on a slab in our DFT code, with a search for lower electronic states, 2 runs (80 to 90 atoms): 39 to 300 s each on 16 vCPUs (AMD EPYC, Intel Xeon).", "searches for saddles and their ends with a learned potential, and not DFT (90 atoms): 30 s on one shared H100.", "rev-vdW-DF2 force constants of an adsorbate by finite differences in our DFT code, 2 runs (90 atoms): 582 to 2,205 s each on 16 vCPUs (AMD EPYC, Intel Xeon)."]}